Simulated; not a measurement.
{"formula": "CaMnFeC2", "space_group": "I-4m2", "property": "magnetocrystalline anisotropy and orbital moments", "method": {"name": "r²SCAN with spin–orbit coupling, in the projected form, by second variation, summed by tetrahedra", "program": "dft", "known_error": "On 20 ferromagnetic metals in our tests, given their measured structures and orders, it had the measured easy direction for 16 and the anisotropy constant within a factor of two for 10, but another order can reverse its sign. r²SCAN has no unique form for spins that can tilt. On 60 random magnets with small cells, in the DFT code but with smearing, older PAW data and coarser k-meshes, the spin–orbit part in its multicollinear form, which we trust less, differed from the projected form's by a median of 21%, and had the other sign for 6. In the projected form, second variation came within 10% of self-consistent runs for 56 of the 58 of those that had both."}, "notes": ["The anisotropy field is 2K/M, the magnetic hardness is √(K/μ₀M²), and the bound on the energy product is for a coercivity as large as that field.", "The anisotropy is for 0 K, and includes the dipolar energy. We haven't tested the orbital moments against measurements.", "The remaining notes are on the crystal's structure and ground state.", "r²SCAN puts the magnetic metals Cr, Fe and Co too low in energy beside many of their compounds, so one that has been made can seem unstable, most of all where that element is among its competing phases.", "r²SCAN can give a metal moments that are too large, or that the real one lacks, and can choose the wrong order."], "caution": "The crystal's structure or ground state is in some doubt; see the notes after the results.", "structure": {"cell": {"a": 3.422, "c": 10.264}, "sites": [["Ca", "2a", 0, 0, 0], ["Mn", "2c", 0, 0.5, 0.25], ["Fe", "2d", 0, 0.5, 0.75], ["C", "4e", 0, 0, 0.3402]], "relaxed_in": "r²SCAN", "starting_structure": "a calculated one from the Alexandria database"}, "values": {"anisotropy_constant_MJ_per_m3": 1.19, "anisotropy_energy_meV_per_magnetic_atom": 0.22, "easy_axis": "c", "direction_is_clear_of_the_k_point_error": true, "anisotropy_field_T": 5.6, "magnetic_hardness_parameter": 2.3, "bound_on_the_energy_product_kJ_per_m3": 56, "spin_magnetisation_T": 0.53, "orbital_moments_μB": {"spins along c": {"Mn": 0.017, "Fe": 0.019}, "spins along a": {"Mn": 0.016, "Fe": 0.039}}}, "ground_state": {"method": "r²SCAN", "program": "dft", "energy_above_hull_meV_per_atom": 148, "magnetic_order": "ferromagnetic", "kind_of_order_is_decided_in_this_method": false}, "notes_on_the_results": {"notes": ["Spin–orbit coupling is added to the collinear state by second variation. In r²SCAN the spin moments within atomic spheres are Mn 1.82, Fe 0.82, C −0.11 μB. The magnetic atoms are taken to be those of Mn and Fe.", "The easy axis is c. Spins at right angles to it, along a, cost 0.224 meV per magnetic atom more, so K = 1.19 MJ/m³, to within about 0.10 from the k-points and how they are summed.", "In meV per magnetic atom, the energy along a less that along c is made of +0.249 from spin–orbit coupling in second variation with smearing, −0.002 from removing the smearing and −0.024 from the dipolar fields between the atoms (without a sample's shape). Half the change in each element's spin–orbit energy is Ca +0.002, Mn +0.202, Fe +0.043, C +0.000. That splits what two elements cause together equally between them, and would add up to the first part if second order were exact.", "Orbital moments are means over a site's atoms, projected on orthogonalised (Löwdin) atomic orbitals, in second variation, and positive where parallel to the atom's spin.", "The dipolar part is summed over the spin density of the run without spin–orbit coupling. It leaves out each atom's field on itself, taking an atom to be all the points that lie nearest to it. With touching spheres as the atoms, it would be −0.020 meV per magnetic atom, in place of −0.024.", "In its projected form, r²SCAN sees the spin density only along the direction that is being tested, so a tilt of the spins away from that direction has no exchange field.", "The finest k-mesh has 6,912 points. The directions' energies are summed on it by tetrahedra, which have no smearing but converge more slowly with the k-mesh. The density, the spin and orbital moments and the elements' shares have a Gaussian smearing of 0.1 eV. The PAW data and the cutoff, of 561 eV, are the defaults of the DFT code.", "The remaining notes are on the crystal's structure and ground state.", "The magnetic order is undecided, since the lowest states are too close to rank with confidence."]}, "run_times": {"this_property": ["r²SCAN single point (5 atoms, 864 k-points, spin-polarised): 17 s on 4 vCPUs (Intel Xeon).", "NumPy and SciPy, dipolar sum over the spin density: 2 s on 4 vCPUs (Intel Xeon).", "r²SCAN single point with force-theorem magnetic anisotropy, continued from the converged state (5 atoms, 864 k-points, 6,912-point k-mesh for the non-self-consistent bands, spin-polarised): 1.9 min on 4 vCPUs (Intel Xeon).", "Together these used 8.9 vCPU-minutes."]}}